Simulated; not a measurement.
{"formula": "MoMn2SnN", "space_group": "P4/mmm", "property": "altermagnetism and spin splitting", "method": {"name": "r²SCAN", "program": "dft", "known_error": "Its classing of a given order agreed with a second analysis for all 137 antiferromagnets in our tests, so it is as sure as the calculated order and structure."}, "notes": ["In the calculated order, spins are opposed in all of the Mn–Mn pairs at 2.88 Å and in none at 4.07 Å. The real crystal's pattern can be another.", "The values leave out spin–orbit coupling.", "The remaining notes are on the crystal's structure and ground state.", "r²SCAN can give a metal moments that are too large, or that the real one lacks, and can choose the wrong order.", "r²SCAN's large moments on Mn made several metals' volumes over 5% too large in our tests."], "structure": {"cell": {"a": 4.07, "c": 4.137}, "sites": [["Mo", "1a", 0, 0, 0], ["Mn", "2e", 0, 0.5, 0.5], ["Sn", "1c", 0.5, 0.5, 0], ["N", "1b", 0, 0, 0.5]], "relaxed_in": "r²SCAN", "starting_structure": "a calculated one from the Alexandria database"}, "values": {"is_altermagnet": false, "largest_spin_moment_within_a_sphere_μB": 3.06, "best_other_order_less_best_altermagnet_meV_per_magnetic_atom": -15}, "ground_state": {"method": "r²SCAN", "program": "dft", "energy_above_hull_meV_per_atom": 68, "magnetic_order": "antiferromagnetic"}, "notes_on_the_results": {"notes": ["It isn't an altermagnet, since a translation takes one spin's atoms to the other's, which makes the two spins' bands the same at every k-point. Of the orders that were searched, the best altermagnet lies 15 meV per Mn higher. That compares the best order of each sort on the structure and k-points of the search's rougher runs, and so leaves out what each gains by relaxing."]}}